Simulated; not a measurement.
{"formula": "MnN", "space_group": "Fm-3m", "property": "shifts of the vibrations at Γ with pressure", "method": {"name": "harmonic modes at Γ, from force constants by displacements in r²SCAN, in cells with 2% less and more volume, with the shape and atoms relaxed, in the same magnetic order", "program": "The DFT code, with our own scripts for the modes and their slopes", "known_error": "In our only test on a metal, Sb, the slope was nearly twice the measured one, while in 14 insulators without moments, half of 62 measured slopes, all under 10 cm⁻¹ per GPa, were met within 0.4."}, "notes": ["A Grüneisen parameter is −d ln ν/d ln V, and a slope is that times the frequency over the bulk modulus, both at zero pressure and 0 K.", "The magnetic order lowers the symmetry, and so splits some lines. Their means are given.", "In our tests, two codes' Grüneisen parameters differed by up to 0.15 for lines above 170 cm⁻¹, and mostly by up to 0.4 for those from 90 to 150, and none under 90 was compared.", "The k-points can move a metal's low modes far: in our tests a denser mesh raised one by half in one metal, and made a large imaginary one real in another.", "The remaining notes are on the crystal's structure and ground state.", "r²SCAN can give a metal moments that are too large, or that the real one lacks, and can choose the wrong order.", "r²SCAN's large moments on Mn made several metals' volumes over 5% too large in our tests."], "caution": "Some of these results are doubtful; see the notes after them.", "structure": {"cell": {"a": 4.188}, "sites": [["Mn", "4a", 0, 0, 0], ["N", "4b", 0.5, 0.5, 0.5]], "relaxed_in": "r²SCAN", "starting_structure": "a calculated one from the Materials Project"}, "values": {"highest_mode_slope_cm-1_per_GPa": 4.5, "highest_mode_gruneisen_parameter": 2.1, "least_gruneisen_parameter_of_modes_from_50_cm-1": 2.1, "modes": [{"frequency_cm-1": 433, "symmetry": "T1u", "allowed_in": "infrared", "gruneisen_parameter": 2.1, "slope_cm-1_per_GPa": 4.5, "kinetic_energy_and_motion": "N 80%, Mn 20%"}], "bulk_modulus_GPa": 201}, "measured": ["Measured on MnN (I4/mmm): bulk modulus 173 GPa (powder, X-ray diffraction in a diamond anvil cell)."], "ground_state": {"method": "r²SCAN", "program": "dft", "energy_above_hull_meV_per_atom": 0, "magnetic_order": "antiferromagnetic"}, "notes_on_the_results": {"notes": ["If it's really a metal, free electrons largely hide the infrared lines.", "A separate calculation of its harmonic spectrum, by frozen waves, found no imaginary mode at its own wavevectors.", "The remaining notes are on the crystal's structure and ground state.", "In its magnetic order, a distortion strains the crystal by up to 1.0%, which is averaged out in the structure that is given."]}, "run_times": {"this_property": ["r²SCAN relaxation in a fixed cell, 7 runs (4 atoms, 5,324 k-points, spin-polarised, 1 step): 6 to 9 s each on 16 vCPUs (AMD EPYC), summing to 54 s.", "r²SCAN finite-difference Γ-point phonons with their ground state, 3 runs (4 atoms, 5,324 k-points, spin-polarised): 2.0 to 3.6 min each on 16 vCPUs, summing to 7.8 min.", "Together these used 2.3 vCPU-hours."]}}